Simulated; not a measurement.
{"formula": "C8H8O4Zn", "space_group": "P-1", "property": "band gap", "method": {"name": "HSE06, without phonons or spin–orbit coupling, but for the values that name the coupling", "program": "dft"}, "notes": ["Coordinates of k are in the reciprocal axes of the conventional cell."], "values": {"band_gap_eV": 5.64, "gap_type": "direct", "valence_top_at": "zone-boundary point k = (0, 0.5, −0.5)", "conduction_bottom_at": "zone-boundary point k = (0, 0.5, −0.5)", "least_direct_gap_eV": 5.64, "band_gap_with_spin_orbit_eV": 5.64}, "structure": {"cell": {"a": 4.835, "b": 6.562, "c": 12.778, "alpha": 98.78, "beta": 101, "gamma": 94}, "sites": [["Zn", "2i", 0.2371, 0.3123, 0.4198], ["H", "2i", 0.0391, 0.103, 0.6959], ["H", "2i", 0.0447, 0.8905, 0.8324], ["H", "2i", 0.1097, 0.1598, 0.9972], ["H", "2i", 0.1678, 0.5103, 0.7668], ["H", "2i", 0.1996, 0.5136, 0.9742], ["H", "2i", 0.4127, 0.9384, 0.8785], ["H", "2i", 0.3402, 0.7543, 0.2013], ["H", "2i", 0.5084, 0.5789, 0.8474], ["C", "2i", 0.184, 0.1924, 0.9257], ["C", "2i", 0.2234, 0.0101, 0.8455], ["C", "2i", 0.2341, 0.3887, 0.9132], ["C", "2i", 0.2489, 0.0736, 0.7364], ["C", "2i", 0.3395, 0.4512, 0.8192], ["C", "2i", 0.3469, 0.8969, 0.6665], ["C", "2i", 0.4516, 0.27, 0.7541], ["C", "2i", 0.4895, 0.3348, 0.6489], ["O", "2i", 0.1786, 0.7427, 0.6155], ["O", "2i", 0.2954, 0.2711, 0.567], ["O", "2i", 0.2929, 0.5448, 0.3482], ["O", "2i", 0.3914, 0.0918, 0.3346]], "relaxed_in": "r²SCAN+rVV10", "starting_structure": "a measured one from the Crystallography Open Database"}, "ground_state": {"method": "r²SCAN+rVV10", "program": "dft", "energy_above_hull_meV_per_atom": 151, "band_gap_eV": 4.68, "magnetic_order": "none"}, "notes_on_the_results": {"notes": ["Spin–orbit coupling doesn't change the gap in r²SCAN on this structure, and so is taken not to change HSE06's.", "The remaining notes are on the crystal's structure and ground state.", "Its volume ends 7% smaller than in the measured structure from which it began. The calculation leaves out thermal and zero-point expansion."], "on_the_method": {"known_error": "In our tests on crystals other than halides to which it gave 4 to 6 eV, HSE06 missed 14 measured band gaps by 0.4 eV on average, nearly always too narrow, and 28 edges of absorption by as much, either way."}}, "run_times": {"this_property": ["HSE06 single point with band energies (42 atoms, 18 k-points, bands at 6 k-points): 38 s on 16 vCPUs (AMD EPYC).", "r²SCAN single point, 2 runs (42 atoms): 10 s (30 k-points) and 18 s (120 k-points) on 16 vCPUs (AMD EPYC).", "r²SCAN single point with band energies, 2 runs (42 atoms, 30 k-points): 13 s (bands at 7 k-points) and 32 s (bands at 132 k-points) on 16 vCPUs (AMD EPYC).", "r²SCAN+SOC single point with band energies (42 atoms, 30 k-points, with a search for the band edges over many further k-points): 30 s on 16 vCPUs (AMD EPYC).", "Together these used 38 vCPU-minutes.", "Of these, the runs added for a study of the band edges with spin–orbit coupling (methods run: r²SCAN, r²SCAN+SOC) used 27 vCPU-minutes.", "A calculation may also rest on runs that weren't added for it."]}}